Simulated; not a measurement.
{"formula": "KLuMo2O8", "space_group": "P-3m1", "property": "relaxed structure and formation energy", "method": {"name": "r²SCAN", "program": "dft", "known_error": "On oxides and halides in our tests, it missed measured formation enthalpies by 0.07 eV per atom and volumes by 1% on average. Its competing phases and elements may have used any of our builds. Put on one zero, their energies agreed within 0.13 meV per atom in nine of ten, but about one magnetic run in fifty ended in another state."}, "notes": ["The hull is built from a list of measured and predicted phases of these elements, in the same method. Most of those were relaxed by a learned potential and then loosely by DFT, which in a few left the potential's cell as it was.", "In our tests the cohesive energies of 22 transition metals missed by 0.4 eV per atom on average, and a compound carries its elements' errors in proportion.", "A label such as O1 counts that element's sites, in the structure's order.", "The formation energy is relative to bcc K, hcp Lu (ferromagnetic in r²SCAN, unlike the real metal; the moments lower that metal by about 25 meV per Lu atom), bcc Mo and O₂ molecules.", "The relaxed crystal is itself among the listed phases, one from the Materials Project.", "In a wide-gap oxide of Ti, V, Nb, Ta, Mo or W, the gap in r²SCAN is typically 0 to 15% below the measured edge of absorption, by our tests."], "structure": {"cell": {"a": 5.899, "c": 7.295}, "sites": [["K", "1a", 0, 0, 0], ["Lu", "1b", 0, 0, 0.5], ["Mo", "2d", "1/3", "2/3", 0.2353], ["O", "2d", "1/3", "2/3", -0.0005], ["O", "6i", 0.1683, 0.8317, 0.314]], "relaxed_in": "r²SCAN", "before_relaxation": {"source": "a calculated one from the Materials Project", "space_group": "P-3m1", "cell": {"a": 5.997, "c": 7.917}, "sites": [["K", "1a", 0, 0, 0], ["Lu", "1b", 0, 0, 0.5], ["Mo", "2d", "1/3", "2/3", 0.2613], ["O", "2d", "1/3", "2/3", 0.0405], ["O", "6i", 0.168, 0.832, 0.3336]]}}, "values": {"formation_energy_eV_per_atom": -2.596, "energy_above_hull_meV_per_atom": 21, "cohesive_energy_eV_per_atom": 5.86, "band_gap_eV": 4.49, "gap_is_direct": false, "least_direct_gap_eV": 4.51, "density_g_per_cm3": 4.03, "volume_Å3_per_atom": 18.32, "magnetic_order": "none", "dimensions_of_bonding": 3, "is_polar": false, "nearest_neighbours_Å": {"Mo–O": 1.72, "Lu–O": 2.19, "K–O": 2.86}, "neighbours": {"K": "12 O (6 at 2.86 and 6 at 3.41 Å)", "Lu": "6 O at 2.19 Å [LuO₆ octahedron, angles 86 to 94°]", "Mo": "4 O (1 at 1.72 and 3 at 1.78 Å) [MoO₄ tetrahedron]", "O1": "1 Mo at 1.72 Å and 3 K at 3.41 Å", "O2": "1 Mo at 1.78 Å, 1 Lu at 2.19 Å and 1 K at 2.86 Å"}, "shortest_distances_of_other_pairs_Å": {"K–Lu": 3.65, "K–Mo": 3.81, "Lu–Mo": 3.92}, "lowest_mixture_of_other_formulas": [{"formula": "Lu2Mo3O12", "space_group": "Pbcn", "share_of_atoms": 0.567, "formation_energy_eV_per_atom": -2.704, "structure_is_from": "the Materials Project"}, {"formula": "K5LuMo4O16", "space_group": "P2/m", "share_of_atoms": 0.433, "formation_energy_eV_per_atom": -2.441, "structure_is_by_analogy": true}], "energy_above_that_mixture_meV_per_atom": -6}, "measured": ["Measured on KLuMo2O8 (Pbcn): volume 14.95 Å³/atom (100 K, diffraction)."], "notes_on_the_results": {"notes": ["DFT reaches this structure both by itself and after a learned potential has taken the relaxation's first steps. No distortion of lower symmetry was looked for, except any that an order of spins or orbitals brings, so the crystal may be unstable against one.", "Through its 6 O, Lu shares corners with 6 Mo. Through its 4 O, Mo shares corners with 3 Lu. That count leaves out K.", "The crystal lies 21 meV per atom above another structure of this formula, a measured one (COD 2243691) in space group Pbcn. That structure has a formation energy of −2.617 eV per atom and 15.2 Å³ per atom, and is listed with 48 atoms in its primitive cell. On its own mesh of k-points, that structure's gap is 3.9 eV in r²SCAN.", "No moments survive from a start with parallel spins.", "The band gap is indirect, from M to Γ. The least direct gap lies at Γ."]}, "run_times": {"relaxation_and_ground_state": ["r²SCAN single point, 3 runs (12 atoms): from 15 s (36 k-points, spin-polarised) to 22 s (240 k-points) on 4 vCPUs (Intel Xeon), summing to 55 s.", "r²SCAN relaxation, 3 runs (12 atoms): from 7 s (36 k-points, 2 steps) to 15 s (4×4×4 k-mesh, 5 steps) on 4 vCPUs (Intel Xeon), summing to 36 s.", "r²SCAN single point with band energies, 2 runs (12 atoms, 4×4×4 k-mesh): 11 s (bands at 14 k-points) and 14 s (bands at 38 k-points) on 4 vCPUs (Intel Xeon).", "Together these used 7.7 vCPU-minutes."]}}